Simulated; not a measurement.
{"formula": "Rb3VTe3Se", "space_group": "R3m", "property": "orbital make-up of the electronic states", "method": {"name": "r²SCAN+rVV10, with Löwdin's projections of the states", "program": "our DFT code", "known_error": "In our tests on 61 crystals, our DFT code and VASP agreed within 0.05 eV on a centre and 1 point on a share nine times in ten, but another choice of orbitals often changes a share by 10 to 60% of itself, and typically moves a centre by 0.1 eV, or by 0.3 for an early metal's d and 0.7 for a metal's p."}, "notes": ["Our DFT code projects the states on free atoms' orbitals, made orthogonal by Löwdin's method, and our own script averages over energy, so counts and shares are approximate.", "A shell's centre is the mean energy of the middle 80% of its filled states, over all its element's atoms, and its marks are the means around their 10% and 90% points. Its count includes its share of the bonds, so a formally empty shell has one too.", "Energies are from the valence-band top, and states are counted down to −17 eV. A shell may have gaps between its marks, so its centre is a mean and needn't be a level. Weight in a distant band can pull a mark far out, and the centre too.", "The shares of the highest filled and the lowest empty state are means over any states that are degenerate with them. Those within 0.3 eV can differ, since a flatter band nearby can outweigh that state.", "The rest of the states lies in shells that aren't named, such as most elements' outer s, or in no orbital, as between the atoms. Most metals' empty p shells aren't projected on, so their neighbours' counts and shares take in part of that weight.", "These states are calculated without spin–orbit coupling, which would split Rb 4p, Se 4p and Te 5p.", "The remaining notes are on the crystal's structure and ground state.", "Without spin–orbit coupling, a narrow gap in r²SCAN+rVV10 of a compound of Sb, Te, Hg or Tl can be too wide as well as too narrow."], "structure": {"cell": {"a": 12.266, "c": 7.2}, "sites": [["Rb", "9b", 0.1537, 0.8463, 0], ["V", "3a", 0, 0, 0.626], ["Te", "9b", 0.1128, 0.8872, 0.515], ["Se", "3a", 0, 0, 0.9373]], "relaxed_in": "r²SCAN+rVV10", "starting_structure": "a calculated one from the Open Quantum Materials Database"}, "values": {"filled_shells": {"Rb 4p": {"electrons_per_atom": 6.0, "centre_eV": -11.04, "lower_mark_eV": -11.2, "upper_mark_eV": -10.7}, "V 3d": {"electrons_per_atom": 3.7, "centre_eV": -1.88, "lower_mark_eV": -3.4, "upper_mark_eV": -1.4}, "Te 5s": {"electrons_per_atom": 1.8, "centre_eV": -9.87, "lower_mark_eV": -10.7, "upper_mark_eV": -9.6}, "Te 5p": {"electrons_per_atom": 4.8, "centre_eV": -1.39, "lower_mark_eV": -2.5, "upper_mark_eV": -0.5}, "Se 4p": {"electrons_per_atom": 4.7, "centre_eV": -2.03, "lower_mark_eV": -2.9, "upper_mark_eV": -0.6}}, "shares_within_0.3_eV_of_the_valence_band_top_percent": {"Te 5p": 92, "Se 4p": 4, "V 3d": 2, "the rest": 3}, "shares_within_0.3_eV_of_the_conduction_band_bottom_percent": {"V 3d": 70, "Te 5p": 14, "Se 4p": 6, "the rest": 9}, "shares_of_the_highest_filled_state_percent": {"Te 5p": 98, "the rest": 2}, "shares_of_the_lowest_empty_state_percent": {"V 3d": 76, "Se 4p": 6, "Te 5p": 5, "the rest": 13}}, "ground_state": {"method": "r²SCAN+rVV10", "program": "our DFT code", "energy_above_hull_meV_per_atom": 70, "magnetic_order": "none"}, "notes_on_the_results": {"notes": ["The highest energy at which Rb 4p holds most of the states is −10.77 eV, and the next band begins 0.60 eV above that."]}, "run_times": {"this_property": ["Our DFT code, r²SCAN+rVV10 single point with density of states (8 atoms, 5×5×5 k-mesh, 10×10×10 k-mesh for the density of states): 61 s on 16 vCPUs (Intel Xeon)."]}}